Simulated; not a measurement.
{"formula": "Cu2Au4Al", "space_group": "I4/mmm", "property": "electric field gradients and quadrupole couplings", "method": {"name": "r²SCAN", "program": "dft", "known_error": "These runs use's own PAW data, which differ from the ground state's."}, "notes": ["The gradients are for atoms at rest. Vzz is the tensor's principal value of largest size. A coupling is the size of eQVzz/h, for the isotope's tabulated quadrupole moment Q (Stone, IAEA, INDC(NDS)-0833, 2021).", "Spin–orbit coupling is left out, which can move the gradients at and beside Au. In our tests it moved some heavy elements' by next to nothing, and Bi's in Bi₂Se₃ by over half."], "caution": "Some of these results are doubtful; see the notes after them.", "structure": {"cell": {"a": 5.76, "c": 6.907}, "sites": [["Cu", "4c", 0, 0.5, 0], ["Au", "8f", 0.25, 0.25, 0.25], ["Al", "2a", 0, 0, 0]], "relaxed_in": "r²SCAN", "starting_structure": "a calculated one from the Alexandria database"}, "values": {"sites": {"Cu": {"Vzz_1e21_V_per_m2": -1.75, "asymmetry": 0.21, "isotope": "63Cu", "quadrupole_coupling_size_MHz": 9.31, "highest_NQR_line_MHz": 4.69}, "Au": {"Vzz_1e21_V_per_m2": 14.7, "asymmetry": 0.6, "Vzz_axis": "at 57° to its shortest bond (to Cu)", "isotope": "197Au", "quadrupole_coupling_size_MHz": 195, "highest_NQR_line_MHz": 103}, "Al": {"Vzz_1e21_V_per_m2": -0.48, "asymmetry": 0.0, "isotope": "27Al", "quadrupole_coupling_size_MHz": 1.71, "highest_NQR_line_MHz": 0.514}}}, "ground_state": {"method": "r²SCAN", "program": "dft", "energy_above_hull_meV_per_atom": 22, "magnetic_order": "none"}, "notes_on_the_results": {"notes": ["By Löwdin's projections in the DFT code, Au's d orbitals hold 9.72 electrons, and dxy + dx²−y² − (dxz + dyz)/2 − dz² is −0.07, with z along the axis of Vzz. These counts move charge from anions to cations, so they compare only between sites with like neighbours, and to about 0.03 electron. A positive imbalance makes Vzz more positive, but uneven p orbitals, which aren't counted, often outweigh it.", "The gradient at Au is less sure than the known error says. Those of linear gold(I) were 11 to 38% too small, and those of square-planar gold(III) up to 1.9 mm/s off, most of all where the measured one is near zero.", "At Cu and Al, a coarser mesh of k-points may change the gradient by up to a quarter, or by 0.04 × 10²¹ V/m² where it is small."]}, "run_times": {"this_property": ["r²SCAN single point with electric field gradients (7 atoms, 15×15×15 k-mesh): 39 s on 4 vCPUs (Intel Xeon).", "r²SCAN single point with electric field gradients on a coarser k-mesh as a check (7 atoms, 12×12×12 k-mesh): 34 s on 4 vCPUs (Intel Xeon).", "r²SCAN single point (7 atoms, 9×9×9 k-mesh): 17 s on 4 vCPUs (AMD EPYC).", "Together these used 6.0 vCPU-minutes."]}}